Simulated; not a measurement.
{"subject": "A step of wet etching: the Si–Ge bond of Si(OH)₃–Ge(GeH₃)₃, attacked in water by H₂O₂, as an oxidant, with 3 further water molecules", "context": "The cluster is a free molecule that stands for one site of SiGe, with no lattice to hold it. The etchant is met in peroxide baths. Clusters and etchants are crossed systematically, so this needn't be a workable etch, and one step's rate isn't a film's etch rate.", "cluster_smiles": "O[Si:1](O)(O)[Ge:2]([GeH3])([GeH3])[GeH3]", "etchant_smiles": "[OH:3][OH:4]", "numbered_atoms": "1 is the centre, 2 leaves it, and 3 or an atom like it attacks, and parts from 4. Protons on N, O, S and halogens are free to move, so the names are of the starting forms.", "total_charge": 0, "method": {"search": "A learned potential (OrbMol-v2), with a correction for the solvent that we fitted to DFT, searched at random for the complexes, intermediates and saddles, with protons passing directly or by way of the other molecules. It kept only paths on which the named etchant breaks the named bond, though a water may bind the centre too, and which leave the cluster's other bonds whole. So an attack by another of the molecules, on another bond or on a capping group may be faster. Most of that search ran on a quicker network that we taught to copy the potential, which then refined the lowest. All structures are closed shells, so no path by way of radicals, or of the solid's own electrons and holes, was searched.", "structures_and_vibrations": "B3LYP-D4 in PySCF, in a C-PCM continuum of water with SMD's radii (but at least 2 Å for metals), then converged the lowest candidates, followed each saddle downhill to both its ends by relaxations in short steps, and gave the vibrations, by differences of its forces. Its basis is def2-SVP on H to F, and def2-TZVP on heavier atoms without the main groups' f functions, with diffuse functions on N, chalcogens and halogens. Every structure, vibration and energy here is from DFT or beyond. ", "energies": "Final energies are single points by PySCF, in the def2-TZVPD basis with density fitting, in SMD's continuum of water at 25 °C, with SMD18's radii for Br and I and at least 2 Å for each metal. Elements past Kr have def2's scalar-relativistic core potentials, and there is no other relativity, no spin–orbit coupling and no counterpoise correction. The second continuum is C-PCM, with 1.2 times the van der Waals radii (1.32 Å for H, and at least 2.4 Å for metals) and no surface tensions. The values in a vacuum are on the same structures. There most ions with two or more negative charges don't bind their last electrons, which only the basis holds in.", "charges_and_bond_orders": "Charges, Wiberg's bond orders (both in intrinsic atomic orbitals) and frontier levels are ωB97M-V's in SMD. Atoms are numbered by their lines in that point's own structure, and angles are in degrees.", "free_energies": "A free energy adds to each method's energy the zero-point and thermal terms of a rigid rotor and harmonic oscillator, with Grimme's free-rotor entropy for soft modes, at 1 mol/L. Each state is the lowest arrangement that was found for it, with no symmetry number or entropy of conformers, so values are for one bond. Changes of conformer and of hydrogen bonds, the moves of protons away from an intermediate's centre or within the reactants' and products' complexes, and a metal's uptake of water are all taken to be fast.", "barriers_and_rates": "The barrier is the largest rise in free energy along the path, from the separate reactants, their complex, or any intermediate that is reached before that rise's top. B3LYP-D4, with estimated thermal terms, judges which minima off the path are so reached. But where such a minimum seemed deep enough to raise the barrier, and its way in lay within about 30 kJ/mol of that top, ωB97M-V at 25 °C settles it for all methods. Every method's barrier is along the path that is lowest by ωB97M-V, which needn't be its own lowest. Rates are Eyring's, with no tunnelling or recrossing. The continuum is that of pure water at 25 °C at every temperature, which is a rough stand-in for a hot or concentrated bath, and its own entropy is counted in the energy. Bringing molecules together costs a gas's entropy here, so a barrier from the separate reactants probably grows too fast with temperature, by roughly 15 kJ/mol in 100 K, and these rates give no reliable activation energy."}, "known_errors": "These calculations missed their check against measurements, in every method. On 31 measured rates of molecules in water, ωB97M-V's barriers are 13 kJ/mol (17%) off on average, which is over a hundredfold in rate. It orders 49 of 53 clearly different pairs of molecules' rates rightly, but its differences are about as far off as the measured ones are large. Against 19 etch rates of Si, Ge and their compounds, each taken as one site's barrier, it's 27 kJ/mol (30%) off, and orders only 16 of 21 clear pairs rightly, so it doesn't predict selectivities. Its 22 activation energies are 30 kJ/mol (51%) too low on average. No molecule tested an oxidation, fluoride's attack on Si, or any bond of Si or Ge but Si–O, and nothing tested HfO₂, ZrO₂, a low-k film or any III–V compound but AlN. For bonds of Ge, ωB97M-V rightly makes SiGe slower than Si in TMAH, but with a barrier 40 kJ/mol (46%) too high. That of Ge in H₂O₂ is 57 (83%) too high, which wrongly makes it slower than Si there, though it really etches far faster. In our oxidations by peroxides, ωB97M-V is on average 14 kJ/mol (about 12% of the barrier) above CCSD(T) at 100 highest saddles whose O–O is over 1.7 Å, by up to 49, but on average level with it at 292 shorter ones. So a barrier with a long O–O is probably too high, and its choice between two mechanisms with unlike O–O lengths is unreliable. The products' complex is the lowest oxidised form that was found, which may lie further steps beyond the last saddle. In our own tests, three new searches in place of the one, with an earlier and less thorough way of following them up, moved 102 barriers by 4 kJ/mol (6%) on average, 13 of them by over 10, and by at most 26. Converging and vibrating the structures again in a triple-zeta basis on every atom moved 21 smaller cases' barriers by 1.2 kJ/mol (1.4%) on average, and by at most 4. The forces leave out the grid's response. Adding it, on a finer grid, moved 34 structures' free energies by 0.3 kJ/mol on average (0.4% of a typical barrier), and by at most 3.", "separate_reactants": {"about": "The zero of every level is the cluster alone at 1 mol/L, and the etchant together with its waters at 1 mol/L, each in the continuum.", "cluster": {"centre": "Si2", "centre's_charge": 1.62, "centre's_neighbours": [{"atoms": "Si2–Ge5", "group": "Ge(Ge)(Ge)(Ge), which leaves", "length_ang": 2.38, "bond_order": 0.87, "charge": -0.26}, {"atoms": "Si2–O1", "group": "OH", "length_ang": 1.649, "bond_order": 0.74, "charge": -0.91, "hydrogen_bonds_accepted": 0, "angle_from_the_leaving_atom": 113}, {"atoms": "Si2–O3", "group": "OH", "length_ang": 1.649, "bond_order": 0.74, "charge": -0.91, "hydrogen_bonds_accepted": 0, "angle_from_the_leaving_atom": 112}, {"atoms": "Si2–O4", "group": "OH", "length_ang": 1.649, "bond_order": 0.74, "charge": -0.91, "hydrogen_bonds_accepted": 0, "angle_from_the_leaving_atom": 112}], "highest_filled_eV": -9.22, "lowest_empty_eV": 0.822}, "etchant_with_its_waters": {"molecules": "H₂O₂ + 3 H₂O", "highest_filled_eV": -10.452}}, "mechanism": "oxidation in several steps", "lowest_path_found": [{"point": "the reactants' complex", "molecules": "Ge₄SiH₁₂O₃ + H₂O₂ + 3 H₂O", "free_energy_at_25_C_kJ_per_mol": {"ωB97M-V": 12.5, "PBE0-D3(BJ)": 8.6, "r²SCAN-D4": 6.6, "LC-ωPBE-D3(BJ)": 13.8, "ωB97M-V in C-PCM": 19.5}, "energy_without_thermal_terms_by_ωB97M-V_kJ_per_mol": -50.3, "centre": "Si2", "centre's_charge": 1.61, "centre's_neighbours": [{"atoms": "Si2–Ge5", "group": "Ge(Ge)(Ge)(Ge), which leaves", "length_ang": 2.384, "bond_order": 0.86, "charge": -0.26}, {"atoms": "Si2–O1", "group": "OH", "length_ang": 1.649, "bond_order": 0.74, "charge": -0.9, "hydrogen_bonds_accepted": 1, "angle_from_the_leaving_atom": 112}, {"atoms": "Si2–O3", "group": "OH", "length_ang": 1.651, "bond_order": 0.74, "charge": -0.91, "hydrogen_bonds_accepted": 0, "angle_from_the_leaving_atom": 111}, {"atoms": "Si2–O4", "group": "OH", "length_ang": 1.639, "bond_order": 0.77, "charge": -0.94, "hydrogen_bonds_accepted": 0, "angle_from_the_leaving_atom": 112}]}, {"point": "saddle 1", "what": "Between the two ends of its descents, Si2–O9 forms and H29 moves from O9 to O11.", "unstable_mode_per_cm": "536i", "that_mode_mostly_changes": ["O9–H29", "O11–H29"], "free_energy_at_25_C_kJ_per_mol": {"ωB97M-V": 66.1, "PBE0-D3(BJ)": 65.2, "r²SCAN-D4": 52.7, "LC-ωPBE-D3(BJ)": 68.3, "ωB97M-V in C-PCM": 74.9}, "energy_without_thermal_terms_by_ωB97M-V_kJ_per_mol": 3.1, "note": "By ωB97M-V, with the thermal terms, it lies under a neighbouring minimum, and so is no barrier from that side.", "centre": "Si2", "centre's_charge": 1.58, "centre's_neighbours": [{"atoms": "Si2–Ge5", "group": "Ge(Ge)(Ge)(Ge), which leaves", "length_ang": 2.411, "bond_order": 0.81, "charge": -0.23}, {"atoms": "Si2–O1", "group": "OH", "length_ang": 1.694, "bond_order": 0.67, "charge": -0.87, "hydrogen_bonds_accepted": 1, "angle_from_the_leaving_atom": 123}, {"atoms": "Si2–O3", "group": "OH", "length_ang": 1.717, "bond_order": 0.62, "charge": -0.94, "hydrogen_bonds_accepted": 0, "angle_from_the_leaving_atom": 97}, {"atoms": "Si2–O4", "group": "OH", "length_ang": 1.673, "bond_order": 0.72, "charge": -0.91, "hydrogen_bonds_accepted": 0, "angle_from_the_leaving_atom": 118}, {"atoms": "Si2–O9", "group": "O(O)", "length_ang": 1.993, "bond_order": 0.36, "charge": -0.45, "hydrogen_bonds_accepted": 1, "angle_from_the_leaving_atom": 84}], "other_changing_bonds": [{"atoms": "O9–H29", "length_ang": 1.252, "bond_order": 0.38}, {"atoms": "O11–H29", "length_ang": 1.172, "bond_order": 0.46}]}, {"point": "intermediate 1", "what": "an adduct", "molecules": "Ge₄SiH₁₃O₅⁻ + H₃O⁺ + 2 H₂O", "free_energy_at_25_C_kJ_per_mol": {"ωB97M-V": 71.1, "PBE0-D3(BJ)": 69.5, "r²SCAN-D4": 56.2, "LC-ωPBE-D3(BJ)": 75.3, "ωB97M-V in C-PCM": 85.1}, "energy_without_thermal_terms_by_ωB97M-V_kJ_per_mol": 0.6, "centre": "Si2", "centre's_charge": 1.59, "centre's_neighbours": [{"atoms": "Si2–Ge5", "group": "Ge(Ge)(Ge)(Ge), which leaves", "length_ang": 2.427, "bond_order": 0.78, "charge": -0.23}, {"atoms": "Si2–O1", "group": "OH", "length_ang": 1.704, "bond_order": 0.65, "charge": -0.87, "hydrogen_bonds_accepted": 1, "angle_from_the_leaving_atom": 123}, {"atoms": "Si2–O3", "group": "OH", "length_ang": 1.732, "bond_order": 0.6, "charge": -0.95, "hydrogen_bonds_accepted": 0, "angle_from_the_leaving_atom": 94}, {"atoms": "Si2–O4", "group": "OH", "length_ang": 1.68, "bond_order": 0.71, "charge": -0.92, "hydrogen_bonds_accepted": 0, "angle_from_the_leaving_atom": 119}, {"atoms": "Si2–O9", "group": "O(O)", "length_ang": 1.871, "bond_order": 0.45, "charge": -0.51, "hydrogen_bonds_accepted": 1, "angle_from_the_leaving_atom": 83}]}, {"point": "saddle 2", "what": "Between the two ends of its descents, Ge5–O9 forms, Si2–Ge5 breaks, O9–O10 breaks and H30 moves from O12 to O10.", "unstable_mode_per_cm": "159i", "that_mode_mostly_changes": ["O9–O10", "Ge5–O9", "O10–H30"], "free_energy_at_25_C_kJ_per_mol": {"ωB97M-V": 87.5, "PBE0-D3(BJ)": 76.2, "r²SCAN-D4": 48.5, "LC-ωPBE-D3(BJ)": 103.9, "ωB97M-V in C-PCM": 85.0}, "energy_without_thermal_terms_by_ωB97M-V_kJ_per_mol": 17.7, "centre": "Si2", "centre's_charge": 1.66, "centre's_neighbours": [{"atoms": "Si2–Ge5", "group": "Ge(Ge)(Ge)(Ge), which leaves", "length_ang": 2.54, "bond_order": 0.61, "charge": -0.21}, {"atoms": "Si2–O1", "group": "OH", "length_ang": 1.68, "bond_order": 0.71, "charge": -0.91, "hydrogen_bonds_accepted": 0, "angle_from_the_leaving_atom": 93}, {"atoms": "Si2–O3", "group": "OH", "length_ang": 1.691, "bond_order": 0.66, "charge": -0.88, "hydrogen_bonds_accepted": 1, "angle_from_the_leaving_atom": 91}, {"atoms": "Si2–O4", "group": "OH", "length_ang": 1.739, "bond_order": 0.58, "charge": -0.87, "hydrogen_bonds_accepted": 2, "angle_from_the_leaving_atom": 168}, {"atoms": "Si2–O9", "group": "O(O)", "length_ang": 1.72, "bond_order": 0.64, "charge": -0.56, "hydrogen_bonds_accepted": 0, "angle_from_the_leaving_atom": 75}], "other_changing_bonds": [{"atoms": "Ge5–O9", "length_ang": 2.681, "bond_order": 0.1}, {"atoms": "O9–O10", "length_ang": 1.56, "bond_order": 0.88}, {"atoms": "O10–H30", "length_ang": 1.584, "bond_order": 0.16}, {"atoms": "O12–H30", "length_ang": 1.022, "bond_order": 0.67}]}, {"point": "the products' complex", "molecules": "Ge₄SiH₁₂O₄ + 4 H₂O", "free_energy_at_25_C_kJ_per_mol": {"ωB97M-V": -445.5, "PBE0-D3(BJ)": -429.0, "r²SCAN-D4": -443.0, "LC-ωPBE-D3(BJ)": -437.9, "ωB97M-V in C-PCM": -440.3}, "energy_without_thermal_terms_by_ωB97M-V_kJ_per_mol": -510.0, "centre": "Si2", "centre's_charge": 1.91, "centre's_neighbours": [{"atoms": "Si2–Ge5", "group": "Ge(Ge)(Ge)(Ge)(O), which leaves", "length_ang": 3.187, "bond_order": 0, "charge": 0.43}, {"atoms": "Si2–O1", "group": "OH", "length_ang": 1.631, "bond_order": 0.76, "charge": -0.94, "hydrogen_bonds_accepted": 0}, {"atoms": "Si2–O3", "group": "OH", "length_ang": 1.631, "bond_order": 0.77, "charge": -0.94, "hydrogen_bonds_accepted": 0}, {"atoms": "Si2–O4", "group": "OH", "length_ang": 1.643, "bond_order": 0.73, "charge": -0.92, "hydrogen_bonds_accepted": 0}, {"atoms": "Si2–O9", "group": "O(Ge)", "length_ang": 1.635, "bond_order": 0.74, "charge": -0.96, "hydrogen_bonds_accepted": 1}]}], "barrier": {"at_25_C_kJ_per_mol": {"ωB97M-V": 87.5, "PBE0-D3(BJ)": 76.2, "r²SCAN-D4": 56.2, "LC-ωPBE-D3(BJ)": 103.9, "ωB97M-V in C-PCM": 85.1}, "range_over_the_methods_kJ_per_mol": 47.7, "that_range_as_percent_of_ωB97M-V's_barrier": 55, "by_ωB97M-V_it_runs": "from the separate reactants to saddle 2", "its_parts_by_ωB97M-V_kJ_per_mol": {"energy_in_a_vacuum": -30.3, "the_continuum": 47.9, "zero_point_energy": 7.2, "thermal_enthalpy": -6.3, "minus_T_times_entropy": 68.9}, "the_same_rise_by_the_structures'_B3LYP-D4_kJ_per_mol": 81.2}, "rates": [{"celsius": 25, "barrier_by_ωB97M-V_kJ_per_mol": 87.5, "log10_of_the_rate_per_second_with_1_mol_per_L_of_etchant": {"ωB97M-V": -2.5, "PBE0-D3(BJ)": -0.6, "r²SCAN-D4": 2.9, "LC-ωPBE-D3(BJ)": -5.4, "ωB97M-V in C-PCM": -2.1}, "log10_of_the_dilute_rate_constant_from_the_separate_reactants_by_ωB97M-V_L_per_mol_s": -2.5}, {"celsius": 80, "barrier_by_ωB97M-V_kJ_per_mol": 100.2, "log10_of_the_rate_per_second_with_1_mol_per_L_of_etchant": {"ωB97M-V": -2.0, "PBE0-D3(BJ)": -0.3, "r²SCAN-D4": 2.8, "LC-ωPBE-D3(BJ)": -4.4, "ωB97M-V in C-PCM": -1.6}}], "another_path": {"mechanism": "oxidation in several steps", "points": ["the reactants' complex", "saddle 1", "intermediate 1", {"point": "saddle 3", "what": "Between the two ends of its descents, H33 moves from O12 to O1.", "unstable_mode_per_cm": "494i", "that_mode_mostly_changes": ["O1–H33", "O12–H33"], "free_energy_at_25_C_kJ_per_mol": {"ωB97M-V": 64.6, "PBE0-D3(BJ)": 60.6, "r²SCAN-D4": 48.9, "LC-ωPBE-D3(BJ)": 68.0, "ωB97M-V in C-PCM": 69.9}, "energy_without_thermal_terms_by_ωB97M-V_kJ_per_mol": 5.3, "note": "By ωB97M-V, with the thermal terms, it lies under a neighbouring minimum, and so is no barrier from that side.", "centre": "Si2", "centre's_charge": 1.59, "centre's_neighbours": [{"atoms": "Si2–Ge5", "group": "Ge(Ge)(Ge)(Ge), which leaves", "length_ang": 2.421, "bond_order": 0.79, "charge": -0.22}, {"atoms": "Si2–O1", "group": "OH", "length_ang": 1.823, "bond_order": 0.46, "charge": -0.79, "hydrogen_bonds_accepted": 1, "angle_from_the_leaving_atom": 93}, {"atoms": "Si2–O3", "group": "OH", "length_ang": 1.69, "bond_order": 0.68, "charge": -0.88, "hydrogen_bonds_accepted": 1, "angle_from_the_leaving_atom": 122}, {"atoms": "Si2–O4", "group": "OH", "length_ang": 1.68, "bond_order": 0.71, "charge": -0.91, "hydrogen_bonds_accepted": 0, "angle_from_the_leaving_atom": 121}, {"atoms": "Si2–O9", "group": "O(O)", "length_ang": 1.795, "bond_order": 0.55, "charge": -0.57, "hydrogen_bonds_accepted": 0, "angle_from_the_leaving_atom": 83}], "other_changing_bonds": [{"atoms": "O1–H33", "length_ang": 1.241, "bond_order": 0.39}, {"atoms": "O12–H33", "length_ang": 1.174, "bond_order": 0.45}]}, {"point": "intermediate 2", "what": "an adduct", "molecules": "Ge₄SiH₁₄O₅ + 3 H₂O", "free_energy_at_25_C_kJ_per_mol": {"ωB97M-V": 48.5, "PBE0-D3(BJ)": 51.3, "r²SCAN-D4": 41.2, "LC-ωPBE-D3(BJ)": 53.9, "ωB97M-V in C-PCM": 54.1}, "energy_without_thermal_terms_by_ωB97M-V_kJ_per_mol": -14.5, "centre": "Si2", "centre's_charge": 1.58, "centre's_neighbours": [{"atoms": "Si2–Ge5", "group": "Ge(Ge)(Ge)(Ge), which leaves", "length_ang": 2.412, "bond_order": 0.81, "charge": -0.22}, {"atoms": "Si2–O1", "group": "OH₂", "length_ang": 1.899, "bond_order": 0.39, "charge": -0.72, "hydrogen_bonds_accepted": 0, "angle_from_the_leaving_atom": 93}, {"atoms": "Si2–O3", "group": "OH", "length_ang": 1.684, "bond_order": 0.69, "charge": -0.87, "hydrogen_bonds_accepted": 1, "angle_from_the_leaving_atom": 119}, {"atoms": "Si2–O4", "group": "OH", "length_ang": 1.672, "bond_order": 0.72, "charge": -0.91, "hydrogen_bonds_accepted": 0, "angle_from_the_leaving_atom": 124}, {"atoms": "Si2–O9", "group": "O(O)", "length_ang": 1.776, "bond_order": 0.57, "charge": -0.57, "hydrogen_bonds_accepted": 0, "angle_from_the_leaving_atom": 85}], "imaginary_modes_counted_as_real_per_cm": ["13i"]}, {"point": "saddle 4", "what": "Between the two ends of its descents, Ge5–O9 forms, Si2–Ge5 breaks, O9–O10 breaks, H16 moves from O4 to O13 and H26 moves from O13 to O10.", "unstable_mode_per_cm": "475i", "that_mode_mostly_changes": ["O9–O10", "Ge5–O9"], "free_energy_at_25_C_kJ_per_mol": {"ωB97M-V": 103.3, "PBE0-D3(BJ)": 87.8, "r²SCAN-D4": 49.5, "LC-ωPBE-D3(BJ)": 128.3, "ωB97M-V in C-PCM": 106.7}, "energy_without_thermal_terms_by_ωB97M-V_kJ_per_mol": 45.6, "centre": "Si2", "centre's_charge": 1.67, "centre's_neighbours": [{"atoms": "Si2–Ge5", "group": "Ge(Ge)(Ge)(Ge)(O), which leaves", "length_ang": 2.532, "bond_order": 0.58, "charge": -0.15}, {"atoms": "Si2–O1", "group": "OH₂", "length_ang": 1.82, "bond_order": 0.44, "charge": -0.71, "hydrogen_bonds_accepted": 0, "angle_from_the_leaving_atom": 92}, {"atoms": "Si2–O3", "group": "OH", "length_ang": 1.666, "bond_order": 0.72, "charge": -0.91, "hydrogen_bonds_accepted": 0, "angle_from_the_leaving_atom": 120}, {"atoms": "Si2–O4", "group": "OH", "length_ang": 1.652, "bond_order": 0.75, "charge": -0.93, "hydrogen_bonds_accepted": 0, "angle_from_the_leaving_atom": 123}, {"atoms": "Si2–O9", "group": "O(Ge)(O)", "length_ang": 1.704, "bond_order": 0.65, "charge": -0.59, "hydrogen_bonds_accepted": 0, "angle_from_the_leaving_atom": 68}], "other_changing_bonds": [{"atoms": "Ge5–O9", "length_ang": 2.479, "bond_order": 0.21}, {"atoms": "O9–O10", "length_ang": 1.717, "bond_order": 0.71}]}, "the products' complex"], "barrier_at_25_C_kJ_per_mol": {"ωB97M-V": 103.3, "PBE0-D3(BJ)": 87.8, "r²SCAN-D4": 56.2, "LC-ωPBE-D3(BJ)": 128.3, "ωB97M-V in C-PCM": 106.7}}, "net_reaction": {"about": "That bond's reaction with the neutral reagent, between separate molecules in the continuum with no explicit water, each at 1 mol/L but for water, which is pure. The path's own products may differ from these, as by taking up water. Against eight measured equilibria, ωB97M-V's net reactions are 28 kJ/mol (109%) too favourable for the four in which HF replaces a borate's OH, and 6 (47%) off on average for the rest.", "smiles": "OO + O[Si](O)(O)[Ge]([GeH3])([GeH3])[GeH3] >> O + O[Si](O)(O)[O][Ge]([GeH3])([GeH3])[GeH3]", "free_energy_at_25_C_kJ_per_mol": {"ωB97M-V": -451.0, "PBE0-D3(BJ)": -430.0, "r²SCAN-D4": -442.6, "LC-ωPBE-D3(BJ)": -442.4, "ωB97M-V in C-PCM": -444.2}, "energy_without_thermal_terms_by_ωB97M-V_kJ_per_mol": -466.8}, "starts_in_the_search": 7268, "series": ["Si(OH)₃ bound to a larger piece of Si or SiGe, in which what changes is the group that leaves", "Si(OH)₃–Ge(GeH₃)₃ with each etchant"], "structures_ang": {"the separate cluster": ["O 1.835 0.129 2.386", "Si 1.412 -0.808 1.097", "O 2.801 -1.067 0.245", "O 0.969 -2.271 1.716", "Ge -0.301 0.174 -0.233", "Ge -1.154 -1.507 -1.780", "Ge -2.092 0.957 1.225", "Ge 0.640 2.048 -1.479", "H 1.132 0.455 2.970", "H 3.161 -0.338 -0.283", "H 0.544 -2.912 1.126", "H -0.046 -1.971 -2.749", "H -1.665 -2.742 -1.006", "H -2.322 -0.942 -2.615", "H -1.541 1.952 2.269", "H -2.741 -0.223 1.979", "H -3.189 1.670 0.407", "H -0.409 2.648 -2.439", "H 1.853 1.584 -2.315", "H 1.112 3.162 -0.521"], "the reactants' complex": ["O 0.647 0.580 1.827", "Si 0.803 -0.913 1.144", "O 2.089 -1.577 1.938", "O -0.498 -1.848 1.493", "Ge 1.194 -0.796 -1.205", "Ge -0.805 -0.210 -2.472", "Ge 1.917 -3.016 -1.921", "Ge 2.973 0.787 -1.737", "O -2.554 1.823 0.360", "O -2.874 2.496 1.594", "O -2.882 -0.904 0.711", "O -1.620 0.949 3.391", "O 0.044 2.624 0.169", "H 0.493 1.356 1.228", "H 2.310 -2.502 1.753", "H -1.395 -1.526 1.198", "H -0.472 -0.177 -3.980", "H -1.349 1.177 -2.077", "H -1.923 -1.251 -2.255", "H 3.169 -3.465 -1.135", "H 0.807 -4.063 -1.685", "H 2.270 -3.023 -3.424", "H 3.439 0.608 -3.198", "H 4.193 0.587 -0.813", "H 2.489 2.247 -1.574", "H -1.622 2.117 0.183", "H -2.453 1.908 2.286", "H -3.529 -0.989 1.429", "H -2.768 0.069 0.587", "H -2.057 0.086 3.453", "H -0.780 0.768 2.910", "H 0.225 3.518 0.499", "H 0.518 2.557 -0.677"], "saddle 1": ["O 0.347 -1.869 1.981", "Si -0.697 -1.777 0.650", "O -2.092 -1.783 1.651", "O -1.052 -3.205 -0.146", "Ge -1.168 0.295 -0.488", "Ge -0.692 2.214 0.947", "Ge -0.159 0.619 -2.691", "Ge -3.573 0.423 -0.925", "O 1.010 -1.705 -0.377", "O 1.915 -2.799 -0.054", "O 2.596 0.084 -0.034", "O 2.375 -0.118 2.578", "O 2.401 2.539 -1.069", "H -0.112 -2.082 2.808", "H -2.937 -1.900 1.195", "H -0.417 -3.465 -0.829", "H -0.471 3.492 0.101", "H -1.871 2.490 1.907", "H 0.573 2.015 1.808", "H -0.296 2.092 -3.144", "H -0.910 -0.247 -3.731", "H 1.333 0.239 -2.776", "H -4.393 0.432 0.385", "H -4.060 -0.776 -1.771", "H -3.929 1.710 -1.705", "H 1.991 0.673 2.987", "H 1.864 -2.809 0.925", "H 2.412 0.988 -0.416", "H 1.771 -0.719 -0.254", "H 2.602 0.156 0.969", "H 1.613 -0.732 2.444", "H 2.428 2.467 -2.037", "H 1.598 3.056 -0.890"], "intermediate 1": ["O 0.380 -1.897 1.994", "Si -0.659 -1.801 0.646", "O -2.042 -1.694 1.684", "O -1.133 -3.255 -0.051", "Ge -1.151 0.285 -0.491", "Ge -0.719 2.180 0.989", "Ge -0.153 0.704 -2.684", "Ge -3.556 0.424 -0.937", "O 0.900 -1.750 -0.389", "O 1.804 -2.881 -0.141", "O 2.665 0.024 -0.030", "O 2.221 0.036 2.484", "O 2.582 2.403 -1.071", "H -0.092 -2.083 2.820", "H -2.896 -1.793 1.241", "H -0.523 -3.588 -0.725", "H -1.270 3.499 0.398", "H -1.409 1.965 2.357", "H 0.785 2.402 1.271", "H -0.207 2.204 -3.060", "H -0.951 -0.059 -3.771", "H 1.316 0.250 -2.805", "H -4.396 0.357 0.360", "H -4.029 -0.733 -1.849", "H -3.921 1.745 -1.653", "H 1.517 -0.660 2.396", "H 1.876 -2.864 0.834", "H 2.557 0.934 -0.466", "H 1.889 -0.621 -0.280", "H 2.572 0.130 0.990", "H 1.746 0.847 2.725", "H 2.484 2.388 -2.037", "H 1.813 2.903 -0.753"], "saddle 2": ["O -2.191 -0.928 1.339", "Si -0.685 -0.831 0.601", "O -0.636 -1.134 -1.062", "O -0.280 -2.446 1.101", "Ge -0.878 1.669 0.193", "Ge 0.879 2.851 -1.026", "Ge -2.928 2.089 -1.091", "Ge -1.189 2.929 2.265", "O 0.761 -0.168 1.255", "O 1.814 -1.135 1.882", "O 1.469 -3.991 -0.271", "O 2.980 -1.926 -0.291", "O 1.843 -0.515 -2.089", "H -2.750 -0.139 1.303", "H -0.681 -2.076 -1.297", "H -0.972 -2.910 1.593", "H 2.287 2.510 -0.482", "H 0.718 4.388 -0.922", "H 0.877 2.507 -2.534", "H -3.241 3.595 -1.280", "H -2.852 1.468 -2.508", "H -4.165 1.462 -0.400", "H 0.079 2.892 3.154", "H -1.529 4.423 2.039", "H -2.341 2.339 3.118", "H 1.933 -0.882 -2.982", "H 1.243 -1.934 1.981", "H 0.732 -3.519 0.201", "H 1.112 -4.235 -1.139", "H 2.636 -1.537 0.589", "H 2.592 -1.334 -1.045", "H 2.462 -2.814 -0.363", "H 0.900 -0.665 -1.832"], "the products' complex": ["O -1.198 0.445 2.121", "Si -0.963 -0.997 1.394", "O 0.041 -1.980 2.222", "O -2.454 -1.687 1.359", "Ge -1.053 0.099 -1.596", "Ge 0.873 1.204 -2.615", "Ge -2.027 -1.710 -2.917", "Ge -2.724 1.724 -0.840", "O -0.361 -0.787 -0.111", "O 2.146 -0.832 3.429", "O 2.841 0.720 1.283", "O 2.297 -1.306 -0.418", "O 0.586 2.281 1.318", "H -0.566 1.169 1.859", "H 0.829 -1.573 2.677", "H -2.527 -2.603 1.053", "H 1.622 2.038 -1.558", "H 0.362 2.146 -3.723", "H 1.845 0.185 -3.239", "H -2.628 -1.156 -4.224", "H -3.140 -2.406 -2.108", "H -0.943 -2.751 -3.266", "H -2.072 2.881 -0.060", "H -3.403 2.302 -2.100", "H -3.798 1.059 0.040", "H 1.857 -0.276 4.169", "H 2.475 -0.200 2.743", "H 3.722 1.100 1.151", "H 2.742 -0.004 0.607", "H 1.317 -1.211 -0.331", "H 2.508 -2.145 0.019", "H 0.361 2.493 0.399", "H 1.434 1.778 1.261"], "saddle 3": ["O 0.156 -1.672 -1.190", "Si 1.460 -1.079 -0.061", "O 2.166 -0.341 -1.406", "O 1.886 -2.677 0.233", "Ge -0.133 0.084 1.345", "Ge -2.242 -1.112 1.641", "Ge -0.680 2.252 0.359", "Ge 0.684 0.584 3.591", "O 2.648 -0.382 1.089", "O 4.049 -0.590 0.660", "O -3.411 0.228 -2.011", "O -0.968 -0.366 -2.882", "O 0.901 1.487 -2.999", "H -0.469 -2.301 -0.798", "H 3.038 0.027 -1.191", "H 2.547 -2.776 0.934", "H -2.899 -1.476 0.287", "H -2.046 -2.438 2.411", "H -3.265 -0.265 2.432", "H 0.604 2.992 -0.086", "H -1.406 3.163 1.377", "H -1.590 2.131 -0.881", "H -0.438 1.144 4.498", "H 1.815 1.637 3.565", "H 1.244 -0.678 4.287", "H 1.426 0.905 -2.395", "H 4.446 0.263 0.909", "H -3.462 -0.148 -1.116", "H -4.080 -0.258 -2.520", "H -0.398 0.454 -2.987", "H -1.878 -0.093 -2.564", "H 0.734 2.295 -2.489", "H -0.440 -0.993 -2.041"], "intermediate 2": ["O 0.295 -1.481 -1.155", "Si 1.378 -0.463 0.025", "O 2.022 0.239 -1.364", "O 2.007 -1.942 0.489", "Ge -0.538 0.562 1.073", "Ge -2.552 -0.815 1.097", "Ge -1.106 2.626 -0.109", "Ge -0.098 1.214 3.383", "O 2.316 0.514 1.174", "O 3.772 0.397 0.968", "O -0.747 -3.758 -0.301", "O -1.438 -0.257 -2.668", "O 0.580 1.392 -3.408", "H -0.104 -2.327 -0.793", "H 2.709 0.894 -1.169", "H 2.618 -1.888 1.238", "H -3.066 -1.124 -0.326", "H -2.307 -2.169 1.806", "H -3.689 -0.099 1.861", "H 0.165 3.356 -0.598", "H -1.871 3.599 0.819", "H -2.003 2.370 -1.340", "H 0.509 0.047 4.195", "H -1.398 1.648 4.102", "H 0.890 2.400 3.462", "H 1.151 0.979 -2.716", "H 4.034 1.334 0.938", "H -0.045 -4.405 -0.121", "H -1.202 -3.644 0.550", "H -0.813 0.419 -3.037", "H -2.053 0.243 -2.108", "H 0.991 1.154 -4.253", "H -0.408 -1.013 -1.714"], "saddle 4": ["O -0.160 -1.240 -1.641", "Si 1.067 -0.332 -0.649", "O 1.651 0.349 -2.054", "O 1.729 -1.771 -0.181", "Ge -0.751 0.831 0.676", "Ge -2.743 -0.601 0.760", "Ge -1.346 2.877 -0.521", "Ge -0.257 1.468 2.975", "O 1.719 0.758 0.487", "O 3.426 0.921 0.406", "O -1.151 -3.504 -0.859", "O -1.818 0.010 -3.183", "O 3.575 -1.347 1.829", "H -0.564 -2.103 -1.294", "H 2.281 1.065 -1.885", "H 2.376 -1.717 0.562", "H -3.293 -0.918 -0.646", "H -2.440 -1.944 1.465", "H -3.861 0.102 1.565", "H -0.088 3.719 -0.830", "H -2.316 3.756 0.301", "H -2.045 2.585 -1.872", "H 0.363 0.282 3.748", "H -1.522 1.916 3.744", "H 0.756 2.635 3.017", "H 3.681 -0.454 1.407", "H 3.466 1.770 0.876", "H -1.492 -3.467 0.050", "H -0.443 -4.168 -0.832", "H -1.424 0.170 -4.056", "H -1.984 0.897 -2.818", "H 4.422 -1.797 1.692", "H -0.815 -0.747 -2.240"]}, "run_times": ["search by a learned potential (OrbMol-v2) plus a model of solvation (33 atoms): 943 s on 32 vCPUs (AMD EPYC).", "convergence of saddles, with the descents to their ends, by B3LYP-D4 in C-PCM water, in PySCF, 5 runs (33 atoms): 1,408 to 6,808 s each on 16 vCPUs (AMD EPYC, Intel Xeon).", "relaxation of the lowest candidates by B3LYP-D4 in C-PCM water, in PySCF, 4 runs (33 atoms): 1,032 to 1,607 s each on 16 vCPUs (AMD EPYC, Intel Xeon).", "vibrations by B3LYP-D4 in C-PCM water, in PySCF, 8 runs (33 atoms): 1,626 to 2,394 s each on 32 vCPUs (AMD EPYC, Intel Xeon).", "def2-TZVPD single points in PySCF, in four functionals in SMD water, and in ωB97M-V also in C-PCM and a vacuum, 10 runs (33 atoms): 1,172 to 1,757 s each on 8 vCPUs (AMD EPYC, Intel Xeon).", "search by a learned potential (OrbMol-v2) plus a model of solvation, 3 runs (13 to 21 atoms): 121 to 278 s each on 16 vCPUs (AMD EPYC, Intel Xeon).", "relaxation of the lowest candidates by B3LYP-D4 in C-PCM water, in PySCF, 2 runs (20 to 21 atoms): 516 to 676 s each on 8 vCPUs (AMD EPYC).", "vibrations by B3LYP-D4 in C-PCM water, in PySCF, 2 runs (20 to 21 atoms): 898 to 907 s each on 16 vCPUs (AMD EPYC).", "relaxation of the lowest candidates by B3LYP-D4 in C-PCM water, in PySCF, 3 runs (3 to 13 atoms): 17 to 130 s each on 4 vCPUs (AMD EPYC).", "vibrations by B3LYP-D4 in C-PCM water, in PySCF, 3 runs (3 to 13 atoms): 7 to 184 s each on 4 vCPUs (AMD EPYC, Intel Xeon).", "search by a learned potential (OrbMol-v2) plus a model of solvation, 2 runs (3 to 4 atoms): 10 to 60 s each on 4 vCPUs (AMD EPYC).", "def2-TZVPD single points in PySCF, in four functionals in SMD water, and in ωB97M-V also in C-PCM and a vacuum, 5 runs (3 to 21 atoms): 18 to 1,052 s each on 4 vCPUs (AMD EPYC, Intel Xeon)."]}